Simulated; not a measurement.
{"series": "Core levels after a step on Ge(100)-(2×1), with one OH and one H on each dimer, and every OH on the same side of the row: MMe₃ binds at O–H and loses Me as CH₄", "what_changes": "the central atom M", "about": "These values are gathered from the members' own records, and the series may have further members that aren't given here. A pair of members is compared in the methods that have both. The methods disagree on it if two put it in opposite orders, each by more than any stated margin, and it's otherwise too close to tell if one is within that margin. Signs are counted likewise. A percentage is null where the mean size is within the margin. Agreement between methods doesn't show that they're right.", "quantities": [{"quantity": "C 1s binding energy from the clean face's vacuum level, in eV", "methods_and_checks": ["Plane-wave PAW DFT in VASP 6.6.1, as the difference of total energies with and without a core hole, corrected on a surface for the hole's periodic images. Each functional takes the same structure, which r²SCAN+rVV10 in our DFT code relaxed, mostly from a learned potential's proposal. Each element's binding energies are tied to one measured line, so the functionals' agreement on their size shows little, and it's their changes between members that test them. The runs have a frozen core, and on our test molecules r²SCAN's 2p shifts of Al, Si, P and S were on average 6 to 7% larger than all-electron PySCF's, by up to 0.6 eV, and some metals' were off by as large a share or more. A small shift whose initial- and final-state parts nearly cancel can be off by a larger one. A member with unlike atoms of an element gives the sort that its note names. Unless the quantity names an element, that atom can be of another element from one member to the next, as the one that binds comes first. Outside metals each face has its own zero, its vacuum level, so a change of binding energy between faces includes that of their potentials, and spectra wouldn't show it as it stands. Members can differ in their site and coverage, and their own records have the known errors."], "members": [{"member": "Al (monomer)", "note": "1s of C in C2H6Al, bonded to 3 H and Al; its sort is unchecked against measurements", "r²SCAN": 287.73, "HSE06": 287.76, "PBEsol": 287.84}, {"member": "Ga", "note": "1s of C in C2H6Ga, bonded to 3 H and Ga; its sort is unchecked against measurements", "r²SCAN": 288.32, "HSE06": 288.35, "PBEsol": 288.41}, {"member": "In", "note": "1s of C in C2H6In, bonded to 3 H and In; its sort is unchecked against measurements", "r²SCAN": 288.39, "HSE06": 288.44, "PBEsol": 288.49}], "agreement": {"margin": 0.1, "all methods": {"on_each_member's_sign": {"agree": 3, "disagree": 0}, "on_each_pair's_order": {"agree": 2, "disagree": 0, "too_close_to_tell": 1}}, "HSE06 against r²SCAN": {"on_each_member's_sign": {"agree": 3, "disagree": 0}, "on_each_pair's_order": {"agree": 2, "disagree": 0, "too_close_to_tell": 1}, "mean_difference": 0.0367, "mean_absolute_difference_as_percent_of_the_mean_size": 0.0, "mean_absolute_difference_in_changes_between_members_as_percent_of_their_mean_size": 3.0}, "PBEsol against r²SCAN": {"on_each_member's_sign": {"agree": 3, "disagree": 0}, "on_each_pair's_order": {"agree": 2, "disagree": 0, "too_close_to_tell": 1}, "mean_difference": 0.1, "mean_absolute_difference_as_percent_of_the_mean_size": 0.0, "mean_absolute_difference_in_changes_between_members_as_percent_of_their_mean_size": 3.0}}}]}